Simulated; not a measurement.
{"formula": "CoCr2Ti3(PO4)6", "space_group": "P1", "property": "relaxed structure and formation energy", "method": {"name": "r²SCAN+U (U = 2.3 eV on Co, 1 eV on Cr and 1.4 eV on Ti)", "program": "dft", "known_error": "On oxides and halides with a U in our tests, it missed measured formation enthalpies by 0.03 eV per atom and volumes by 1% on average. Its competing phases and elements may have used any of our builds. Put on one zero, their energies agreed within 0.13 meV per atom in nine of ten, but about one magnetic run in fifty ended in another state."}, "notes": ["A learned potential took the relaxation's first steps, and DFT finished it. No distortion of lower symmetry was looked for, except any that an order of spins or orbitals brings, so the crystal may be unstable against one.", "The hull is built from a list of measured and predicted phases of these elements, in the same method. Most of those were relaxed by a learned potential and then loosely by DFT, which in a few left the potential's cell as it was.", "The energies of the metals with a U, and of O₂, F₂ and Cl₂, each have a shift that is fitted to measured formation enthalpies.", "A label such as Cr1 counts that element's sites, in the structure's order.", "The formation energy is relative to Co's fitted energy, Cr's fitted energy, Ti's fitted energy, black P (measured enthalpies usually start from red P or else from white P, which lies higher) and O₂'s fitted energy.", "In our tests on oxides, the gap in r²SCAN with a U missed measured ones by 0.5 eV on average, and was about as often too wide as too narrow.", "r²SCAN+U can choose the wrong magnetic order, or give one to a crystal that really has none.", "With a U, an order of the d orbitals can distort a crystal far more than it really does."], "caution": "Some of these results are doubtful; see the notes after them.", "structure": {"cell": {"a": 8.443, "b": 8.448, "c": 8.578, "alpha": 91.7, "beta": 118.22, "gamma": 119.2}, "sites": [["Co", "1a", 0, 0, 0], ["Cr", "1a", 0.2796, 0.86, 0.1354], ["Cr", "1a", 0.2815, 0.3607, 0.6402], ["Ti", "1a", 0.5753, 0.7194, 0.286], ["Ti", "1a", 0.5804, 0.216, 0.7891], ["Ti", "1a", 0.993, 0.5057, 0.4935], ["P", "1a", 0.0803, 0.4114, 0.1771], ["P", "1a", 0.0811, 0.906, 0.3957], ["P", "1a", 0.4945, 0.813, 0.8916], ["P", "1a", 0.4981, 0.3115, 0.1043], ["P", "1a", 0.7689, 0.6048, 0.6753], ["P", "1a", 0.8038, 0.1118, 0.6053], ["O", "1a", 0.0972, 0.7533, 0.4806], ["O", "1a", 0.1101, 0.2555, 0.1523], ["O", "1a", 0.11, 0.4502, 0.3688], ["O", "1a", 0.115, 0.8999, 0.2376], ["O", "1a", 0.2551, 0.1044, 0.5557], ["O", "1a", 0.2555, 0.6092, 0.1872], ["O", "1a", 0.3009, 0.6163, 0.7283], ["O", "1a", 0.335, 0.1209, 0.1026], ["O", "1a", 0.4627, 0.8123, 0.0563], ["O", "1a", 0.468, 0.2913, 0.9119], ["O", "1a", 0.4783, 0.4776, 0.1446], ["O", "1a", 0.4824, 0.9786, 0.827], ["O", "1a", 0.5896, 0.4448, 0.6965], ["O", "1a", 0.6212, 0.9462, 0.4141], ["O", "1a", 0.6502, 0.6624, 0.5128], ["O", "1a", 0.6804, 0.1757, 0.6477], ["O", "1a", 0.7014, 0.8352, 0.9469], ["O", "1a", 0.728, 0.3704, 0.2571], ["O", "1a", 0.8555, 0.8635, 0.3279], ["O", "1a", 0.8579, 0.3655, 0.0139], ["O", "1a", 0.8637, 0.5192, 0.6151], ["O", "1a", 0.9319, 0.0641, 0.7598], ["O", "1a", 0.9557, 0.7648, 0.8602], ["O", "1a", 0.9659, 0.272, 0.5666]], "relaxed_in": "r²SCAN+U (U = 2.3 eV on Co, 1 eV on Cr and 1.4 eV on Ti)", "before_relaxation": {"source": "a calculated one from the Materials Project", "space_group": "R3", "cell": {"a": 8.638, "c": 21.191}, "sites": [["Co", "3a", 0, 0, 0], ["Cr", "3a", 0, 0, 0.142], ["Cr", "3a", 0, 0, 0.6443], ["Ti", "3a", 0, 0, 0.2892], ["Ti", "3a", 0, 0, 0.4998], ["Ti", "3a", 0, 0, 0.7908], ["P", "9b", 0.0007, 0.293, 0.8958], ["P", "9b", 0.0403, 0.6667, 0.0619], ["O", "9b", 0.0041, 0.191, 0.8356], ["O", "9b", 0.0035, 0.813, 0.3356], ["O", "9b", 0.004, 0.8152, 0.4538], ["O", "9b", 0.0166, 0.1827, 0.5626], ["O", "9b", 0.0234, 0.8343, 0.0683], ["O", "9b", 0.1354, 0.4646, 0.6223], ["O", "9b", 0.1704, 0.4838, 0.8895], ["O", "9b", 0.1718, 0.6917, 0.3912]]}}, "values": {"formation_energy_eV_per_atom": -2.587, "energy_above_hull_meV_per_atom": 51, "band_gap_eV": 0.66, "gap_is_direct": true, "least_direct_gap_eV": 0.66, "density_g_per_cm3": 3.29, "volume_Å3_per_atom": 12.3, "magnetic_order": "ferromagnetic", "kind_of_order_is_decided_in_this_method": false, "net_moment_μB_per_formula_unit": 11.0, "dimensions_of_bonding": 3, "is_polar": true, "nearest_neighbours_Å": {"P–O": 1.48, "Ti–O": 1.86, "Co–O": 1.99, "Cr–O": 2.08}, "neighbours": {"Co": "6 O at 1.99 to 2.20 Å [CoO₆ octahedron, uneven bonds, angles 75 to 102°]", "Cr1": "6 O at 2.08 to 2.43 Å", "Cr2": "6 O at 2.12 to 2.46 Å", "Ti1 and Ti2": "6 O at 1.87 to 2.15 Å [TiO₆ octahedron, uneven bonds, angles 73 to 99°]", "Ti3": "6 O at 1.86 to 2.06 Å [TiO₆ octahedron, uneven bonds, angles 76 to 98°]", "P1, P2, P3, P4, P5 and P6": "4 O at 1.48 to 1.57 Å", "O1, O11, O12, O15, O16, O18, O19, O20 and O21": "1 P at 1.53 to 1.55 Å and 1 Ti at 1.86 to 1.90 Å (P–O–Ti 153 to 158°)", "O2, O17 and O22": "1 P at 1.48 Å and 1 Co at 1.99 to 2.03 Å (P–O–Co 148 to 150°)", "O3, O10 and O14": "1 P at 1.54 to 1.55 Å, 1 Ti at 1.94 to 1.98 Å (P–O–Ti 135 to 143°) and 1 Cr at 2.40 to 2.46 Å", "O4, O8 and O23": "1 P at 1.50 to 1.52 Å, 1 Cr at 2.08 to 2.31 Å and 1 Co at 2.06 to 2.20 Å", "O5, O6, O7, O9, O13 and O24": "1 P at 1.55 to 1.57 Å, 1 Cr at 2.11 to 2.17 Å and 1 Ti at 2.03 to 2.15 Å"}, "shortest_distances_of_other_pairs_Å": {"Co–Cr": 2.92, "Cr–Ti": 3.02}, "lowest_mixture_of_other_formulas": [{"formula": "CoTi4(PO4)6", "space_group": "R-3", "share_of_atoms": 0.486, "formation_energy_eV_per_atom": -2.745, "structure_is_from": "the Materials Project"}, {"formula": "CrPO4", "space_group": "Imma", "share_of_atoms": 0.333, "formation_energy_eV_per_atom": -2.47, "structure_is_from": "the Materials Project"}, {"formula": "TiPO4", "space_group": "Cmcm", "share_of_atoms": 0.167, "formation_energy_eV_per_atom": -2.883, "structure_is_from": "the Materials Project"}, {"formula": "Co", "share_of_atoms": 0.014}], "energy_above_that_mixture_meV_per_atom": 51}, "notes_on_the_results": {"notes": ["Another state ties with parallel spins, which are shown by convention.", "The crystal's relaxation began in space group R3 with 36 atoms in the primitive cell, and didn't keep that symmetry.", "Through its 6 O, Co shares a face with 1 Cr, and corners with 6 P. Through its 6 O, Cr1 shares faces with 1 Co and 1 Ti, and corners with 6 P. Through its 6 O, Cr2 shares faces with 2 Ti, and corners with 6 P. Through its 6 O, each Ti shares a face with 1 Cr, and corners with 6 P. Through its 4 O, each P shares corners with 1 Co, 2 Cr and 3 Ti.", "No other structure of this formula was found to lie lower.", "The lowest calculated mixture of competing phases rests on the fitted energy of Co, with which that metal's compounds are usually off by 0.1 eV for each of its atoms, and seldom by over 0.3. Alloys and other metal-rich compounds of Co are left out in r²SCAN+U, and one of them might lower the mixture.", "The magnetic order is undecided, since the lowest states are too close to rank with confidence.", "Occupations of the d shells' natural orbitals, out of 1 for each spin, with U = 2.3 eV on Co and 1 eV on Cr and 1.4 eV on Ti: Co, majority 1.00 × 3, 0.99 × 2 and minority 0.99 × 2, 0.11, 0.09, 0.04; Cr1, majority 0.99, 0.98 × 2, 0.95, 0.19 and minority 0.13, 0.08, 0.04, 0.03 × 2; Cr2, majority 0.99 × 2, 0.98, 0.96, 0.19 and minority 0.13, 0.07, 0.03 × 2, 0.02; Ti1, majority 0.28, 0.26, 0.20, 0.18, 0.14 and minority 0.28, 0.26, 0.17, 0.16, 0.14. Other sites are left out.", "The electrons with a U may settle in several states, and this is the lowest that a search found in this cell. The orbitals with a U have less symmetry than the starting structure, and the atoms were free to follow.", "The band gap is direct, at Γ. Both edges of the gap belong to the majority spin. The valence bands are as high at the zone-boundary point k = (0, 0.5, 0), to within 0.01 eV. Here k is in the reciprocal axes of the conventional cell."]}, "run_times": {"relaxation_and_ground_state": ["The learned potential PET-OMat, first guess at the structure, which DFT may not use (36 atoms): 11 s on 4 vCPUs (AMD EPYC).", "r²SCAN+U single point, 3 runs (36 atoms, 3×3×3 k-mesh, spin-polarised): 42 s to 5.9 min each on 16 vCPUs (AMD EPYC), summing to 8.6 min.", "r²SCAN+U search for the lowest filling of the orbitals, 3 runs (36 atoms, spin-polarised, light settings): from 97 s (8 k-points) to 17 min (9 k-points) on 4 vCPUs (AMD EPYC), summing to 28 min.", "r²SCAN+U single point, 48 runs (spin-polarised): from 23 s (36 atoms, 3×3×3 k-mesh, light settings) to 4.2 min (36 atoms, 192 k-points) on 16 vCPUs (AMD EPYC), summing to 64 min.", "r²SCAN+U relaxation, 2 runs (36 atoms, spin-polarised): 2.8 min (50 k-points, 9 steps) and 3.7 min (48 k-points, 13 steps) on 16 vCPUs (AMD EPYC).", "r²SCAN+U single point with band energies, 2 runs (36 atoms, 120 k-points, spin-polarised): 1.7 min (bands at 22 k-points) and 4.7 min (bands at 230 k-points) on 16 vCPUs (AMD EPYC).", "Together these used 25 vCPU-hours."]}}